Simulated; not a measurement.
{"material": "amorphous SiO₂/largely crystalline HfO₂ with an oxide layer of 50% Dy and 50% La", "family": "dipole layers between amorphous silica and largely crystalline hafnia", "design": {"dopant": "La", "codopant": "Dy", "share": 50}, "added_cations_1e14_per_cm2": {"Dy": 3.63, "La": 3.63}, "method": "Learned potentials made this structure. NEP89 quenched the two films, and PET-MAD relaxed them, and then, with every mass set to 25 u, melted the middle of the stack at 5000 K, held it at 3200 K for 4.5 ps, cooled it to 1400 K in 9 ps and then to 100 K, and relaxed it. r²SCAN in our DFT code at 500 eV (PAW, Γ point, dipole correction) then relaxed it for up to 12 steps, towards 0.12 eV/Å. Atoms tagged 0 stayed where the potentials put them, and those tagged 2 moved as one body. The undoped stacks' and crystalline oxides' values were calculated beforehand in our DFT code, with the same PAW files. A threshold shift is the vacuum step of a blank, which is the same stack with a layer of HfO₂, less this stack's. The learned potential is poor for open 4f shells, so it melted Y in place of Dy, and only the DFT relaxation tells the two apart. There Dy is trivalent, with its 4f electrons held in the core, so their levels are left out of the gap.", "check_against_measurements": "This method missed its check: for six elements, differences between mean shifts were 0.32 V off, where 0.25 was allowed and predicting no change gives 0.44. That supports a large change's direction, and not its size. The other quantities are unchecked. Measured with Dy alone, in other stacks: about −0.25 V from a 1 nm cap, of which an unknown share reached the interface (Van Elshocht et al., Journal of Vacuum Science and Technology B 27, 209, 2009).", "limits": "There is no silicon channel, gate metal or fixed charge, and the layer was put at the interface by hand. The potentials have no explicit long-range electrostatics. PET-MAD's energies favour large dipoles more than r²SCAN's do, so it probably exaggerates differences between layers. The slab's free faces can set its gap. The melt's height is fixed by an assumed volume for each oxide, which the added thickness mostly repeats.", "note": "This is one small glass. Its step scatters from glass to glass by 0.6 to 1.2 V, depending on the layer, so only the mean of many is a prediction. A state's shares are as our DFT code divides it among the atoms, and another division would give other shares.", "caution": "Some of these results are doubtful; see the notes after them.", "zero_of_the_shifts": "The blank only adds HfO₂ to HfO₂, which should shift nothing, yet its vacuum step lies 0.26 ± 0.05 V from that of the stack with no layer, for an unknown cause. So the zero of these shifts is unsure by about that much, and those from the blank were mostly more negative than the measured ones.", "threshold_shift_of_all_cells_V": {"mean": -0.479, "standard_error": 0.073, "cells": 128, "mean_from_the_stack_with_no_layer": -0.215}, "r2SCAN": {"vacuum_step_hafnia_less_silica_eV": -1.357, "slab_gap_eV": 4.136, "highest_filled_state_shares": {"O": 0.94, "Si": 0.0, "Hf": 0.03, "La": 0.02, "Dy": 0.01}, "lowest_empty_state_shares": {"O": 0.4, "Si": 0.0, "Hf": 0.6, "La": 0.0, "Dy": 0.0}, "threshold_shift_V": -0.232, "largest_force_left_eV_per_angstrom": 0.491, "dopants": {"Dy": {"effective_coordination_number": 4.98, "oxygen_bond_angstrom": 2.259, "share_of_its_oxygens_on_Si": 0.39, "share_of_its_oxygens_on_Hf": 0.5}, "La": {"effective_coordination_number": 5.04, "oxygen_bond_angstrom": 2.434, "share_of_its_oxygens_on_Si": 0.5, "share_of_its_oxygens_on_Hf": 0.4}}, "Si_O_Si_bridges": 43, "oxygens_on_one_Si": 10, "O_O_bonds": 0}, "structure_from_the_learned_potentials": {"cell_angstrom": [10.5, 10.5, 29.0], "elements": "O Si O O Si O O O O O O O Si Si O O Si Si O O Si O O O O O O Si Si O Si Si O Si Si Si O Si O O O Si Si O O O O O Si Si O O Si Si O O O O O O Si O O O O Si O O O O Si O O O O Hf O O Hf O O O O O O O Hf O O O O O O Hf O O O O Hf O O O Hf Hf O O Hf Hf O O O O O O O O Hf O Hf O Hf Hf O Hf O Hf O Hf O Hf Hf O Hf O O Hf O Hf Hf O O Hf O Hf La Dy O La La O Dy O O Dy O O O O O La O O O Dy", "tags": "11101010001001110000010010011111101100010101111100010010000101001011001012222211221111222121212211221211112221111112122212222121211121212221121111111111111111111111", "positions_angstrom": [[0.424, 6.288, 10.844], [0.44, 10.067, 12.773], [6.742, 0.025, 13.094], [10.174, 3.996, 5.036], [6.212, 10.182, 14.678], [6.128, 1.006, 5.514], [5.633, 1.418, 10.009], [4.032, 7.667, 8.137], [0.287, 7.834, 7.352], [8.171, 8.088, 7.702], [4.757, 9.562, 14.704], [9.475, 1.37, 5.427], [5.433, 10.312, 6.408], [3.381, 3.688, 9.265], [10.031, 8.5, 9.663], [7.525, 8.066, 12.134], [9.619, 8.668, 8.102], [2.504, 10.096, 6.67], [2.319, 4.42, 5.414], [2.261, 8.677, 5.868], [0.765, 8.012, 5.808], [7.04, 6.951, 9.818], [1.303, 0.606, 6.297], [10.314, 9.224, 5.197], [5.471, 6.276, 11.789], [5.412, 8.695, 6.091], [7.575, 3.194, 5.338], [0.741, 7.86, 10.573], [4.116, 0.989, 10.353], [4.596, 4.287, 10.181], [7.349, 4.475, 13.109], [7.82, 9.294, 13.133], [10.061, 4.05, 9.658], [4.936, 7.294, 6.833], [4.838, 4.728, 11.732], [0.657, 4.694, 10.702], [6.409, 2.52, 7.64], [6.594, 1.3, 8.702], [6.242, 6.45, 7.28], [2.082, 4.294, 10.048], [8.523, 5.543, 8.26], [7.008, 6.714, 11.411], [10.264, 0.127, 6.081], [8.033, 1.352, 9.473], [0.413, 3.883, 12.057], [3.292, 2.054, 9.314], [6.058, 3.814, 12.341], [6.902, 5.401, 14.377], [9.132, 2.937, 5.744], [0.816, 5.0, 5.668], [6.099, 10.469, 7.891], [2.236, 7.873, 9.962], [6.217, 2.586, 6.015], [9.75, 4.507, 8.134], [0.529, 1.02, 12.012], [9.269, 3.171, 7.349], [0.504, 5.069, 7.266], [4.152, 6.164, 5.957], [0.719, 6.55, 5.104], [4.091, 9.826, 10.117], [3.755, 4.588, 6.187], [3.606, 4.606, 12.747], [2.544, 9.824, 8.262], [3.454, 4.271, 7.751], [7.974, 5.494, 11.947], [7.463, 6.754, 8.273], [3.644, 1.361, 11.815], [7.441, 8.898, 14.697], [3.888, 0.28, 6.267], [4.923, 3.544, 5.689], [3.318, 8.755, 9.16], [9.679, 10.195, 7.544], [3.523, 0.614, 19.938], [2.728, 2.429, 21.944], [0.003, 2.421, 22.139], [4.133, 7.67, 22.434], [2.761, 0.672, 23.895], [8.012, 0.673, 23.895], [10.086, 4.061, 18.274], [3.488, 8.778, 18.051], [10.496, 5.917, 22.143], [8.007, 4.172, 23.91], [1.333, 4.413, 19.741], [6.624, 5.866, 18.161], [3.643, 0.636, 16.777], [3.935, 5.859, 18.284], [9.38, 4.168, 22.434], [2.757, 4.169, 23.904], [0.322, 0.666, 23.954], [8.806, 2.354, 18.075], [2.72, 5.915, 21.947], [9.098, 4.054, 20.228], [7.97, 5.915, 21.949], [7.788, 5.91, 19.868], [7.979, 2.431, 21.948], [0.003, 9.416, 22.135], [6.591, 7.653, 19.898], [3.901, 7.64, 20.329], [1.47, 2.42, 23.526], [8.009, 7.668, 23.9], [1.404, 7.372, 19.555], [5.568, 7.675, 23.964], [5.2, 7.597, 18.293], [10.067, 0.629, 18.202], [9.317, 5.988, 18.529], [1.14, 4.265, 17.057], [4.133, 4.172, 22.434], [6.721, 2.423, 23.531], [5.249, 9.42, 22.142], [5.449, 4.119, 16.366], [9.048, 0.696, 20.237], [6.592, 0.886, 15.666], [9.096, 7.756, 20.31], [3.904, 4.181, 20.342], [6.574, 4.142, 19.97], [0.318, 7.669, 23.959], [5.208, 4.208, 18.407], [5.572, 0.672, 23.956], [9.384, 7.666, 22.431], [5.566, 4.172, 23.963], [7.539, 9.487, 19.83], [4.138, 0.674, 22.43], [2.757, 7.668, 23.901], [6.716, 5.921, 23.534], [5.254, 2.424, 22.141], [7.627, 2.35, 19.842], [5.246, 5.923, 22.148], [2.586, 9.182, 19.751], [2.727, 9.419, 21.946], [2.687, 5.881, 19.865], [10.237, 7.879, 18.506], [0.44, 0.793, 16.508], [1.469, 9.416, 23.526], [0.882, 2.105, 18.796], [7.979, 9.419, 21.947], [2.45, 2.686, 19.871], [0.315, 4.167, 23.96], [9.39, 0.668, 22.429], [6.719, 9.42, 23.528], [6.438, 0.712, 20.103], [8.814, 9.395, 18.198], [1.465, 5.916, 23.53], [2.709, 6.618, 15.212], [4.919, 0.739, 18.263], [8.95, 1.988, 11.451], [2.201, 2.668, 12.673], [2.007, 3.267, 14.696], [7.921, 6.666, 16.21], [0.902, 5.346, 15.131], [9.259, 9.987, 12.884], [7.346, 2.898, 16.071], [0.763, 8.703, 11.929], [1.331, 10.019, 14.076], [2.084, 2.212, 16.56], [10.32, 7.385, 16.573], [8.257, 3.227, 13.548], [0.852, 9.706, 18.906], [6.019, 9.527, 18.26], [6.23, 2.336, 18.131], [2.766, 9.11, 15.643], [8.934, 4.458, 16.465], [5.538, 7.252, 16.334], [3.627, 2.775, 18.271], [4.657, 5.691, 15.045]]}, "structure_after_r2SCAN": {"cell_angstrom": [10.5, 10.5, 29.0], "elements": "O Si O O Si O O O O O O O Si Si O O Si Si O O Si O O O O O O Si Si O Si Si O Si Si Si O Si O O O Si Si O O O O O Si Si O O Si Si O O O O O O Si O O O O Si O O O O Si O O O O Hf O O Hf O O O O O O O Hf O O O O O O Hf O O O O Hf O O O Hf Hf O O Hf Hf O O O O O O O O Hf O Hf O Hf Hf O Hf O Hf O Hf O Hf Hf O Hf O O Hf O Hf Hf O O Hf O Hf La Dy O La La O Dy O O Dy O O O O O La O O O Dy", "tags": "11101010001001110000010010011111101100010101111100010010000101001011001012222211221111222121212211221211112221111112122212222121211121212221121111111111111111111111", "positions_angstrom": [[0.468, 6.335, 10.813], [0.387, 10.156, 12.733], [6.763, -0.203, 12.708], [10.174, 3.996, 5.036], [5.88, 9.925, 14.16], [6.128, 1.006, 5.514], [5.69, 1.41, 10.05], [4.032, 7.667, 8.137], [0.287, 7.834, 7.352], [8.171, 8.088, 7.702], [4.51, 9.197, 13.938], [9.475, 1.37, 5.427], [5.433, 10.312, 6.408], [3.34, 3.639, 9.226], [10.051, 8.542, 9.672], [7.726, 7.887, 12.04], [9.619, 8.668, 8.102], [2.504, 10.096, 6.67], [2.319, 4.42, 5.414], [2.261, 8.677, 5.868], [0.765, 8.012, 5.808], [7.066, 6.849, 9.83], [1.303, 0.606, 6.297], [10.314, 9.224, 5.197], [5.525, 6.117, 11.743], [5.412, 8.695, 6.091], [7.575, 3.194, 5.338], [0.765, 7.907, 10.584], [4.152, 0.952, 10.318], [4.586, 4.319, 9.997], [7.194, 4.178, 12.986], [7.834, 9.096, 13.072], [10.068, 4.12, 9.663], [4.936, 7.294, 6.833], [4.911, 4.582, 11.547], [0.635, 4.724, 10.731], [6.409, 2.52, 7.64], [6.594, 1.3, 8.702], [6.242, 6.45, 7.28], [2.05, 4.124, 10.124], [8.523, 5.543, 8.26], [7.064, 6.557, 11.41], [10.264, 0.127, 6.081], [8.054, 1.254, 9.363], [0.429, 4.086, 12.177], [3.355, 2.003, 9.254], [6.175, 3.567, 11.85], [6.307, 4.745, 14.217], [9.132, 2.937, 5.744], [0.816, 5.0, 5.668], [6.099, 10.469, 7.891], [2.262, 7.919, 9.99], [6.217, 2.586, 6.015], [9.75, 4.507, 8.134], [0.273, 1.029, 11.87], [9.269, 3.171, 7.349], [0.504, 5.069, 7.266], [4.152, 6.164, 5.957], [0.719, 6.55, 5.104], [4.177, 9.809, 10.058], [3.755, 4.588, 6.187], [3.692, 4.326, 12.552], [2.544, 9.824, 8.262], [3.454, 4.271, 7.751], [7.975, 5.394, 12.152], [7.463, 6.754, 8.273], [3.616, 1.282, 11.762], [7.115, 8.717, 14.483], [3.888, 0.28, 6.267], [4.923, 3.544, 5.689], [3.339, 8.761, 9.148], [9.679, 10.195, 7.544], [2.606, 0.089, 19.54], [1.773, 1.902, 21.486], [-0.953, 1.894, 21.681], [3.177, 7.144, 21.976], [1.805, 0.145, 23.437], [7.057, 0.146, 23.438], [9.257, 3.534, 17.814], [2.606, 8.27, 17.594], [9.541, 5.39, 21.685], [7.051, 3.645, 23.452], [0.438, 3.905, 19.205], [5.723, 5.382, 17.721], [3.006, 0.082, 16.318], [3.017, 5.328, 17.821], [8.424, 3.641, 21.976], [1.801, 3.642, 23.447], [-0.634, 0.139, 23.496], [7.907, 1.899, 17.638], [1.764, 5.388, 21.489], [8.183, 3.526, 19.8], [7.014, 5.388, 21.491], [6.902, 5.384, 19.419], [7.024, 1.904, 21.491], [-0.953, 8.889, 21.677], [5.689, 7.129, 19.485], [2.993, 7.117, 19.856], [0.514, 1.893, 23.069], [7.054, 7.142, 23.442], [0.499, 6.882, 19.139], [4.612, 7.148, 23.506], [4.298, 7.069, 17.906], [9.146, 0.139, 17.679], [8.48, 5.489, 18.166], [0.277, 3.527, 16.539], [3.177, 3.645, 21.976], [5.766, 1.896, 23.073], [4.293, 8.893, 21.684], [4.614, 3.583, 16.047], [8.112, 0.163, 19.758], [6.05, 0.658, 15.122], [8.184, 7.287, 19.858], [2.969, 3.664, 19.884], [5.666, 3.645, 19.544], [-0.638, 7.142, 23.501], [4.283, 3.666, 18.023], [4.617, 0.145, 23.499], [8.429, 7.14, 21.973], [4.61, 3.645, 23.505], [6.648, 8.963, 19.374], [3.183, 0.147, 21.972], [1.802, 7.141, 23.444], [5.761, 5.394, 23.076], [4.298, 1.897, 21.683], [6.742, 1.842, 19.405], [4.29, 5.396, 21.69], [1.661, 8.667, 19.263], [1.771, 8.892, 21.488], [1.771, 5.367, 19.409], [9.355, 7.392, 18.074], [-0.584, 0.511, 15.998], [0.513, 8.889, 23.068], [-0.057, 1.508, 18.451], [7.023, 8.892, 21.489], [1.524, 2.14, 19.397], [-0.641, 3.64, 23.502], [8.434, 0.141, 21.971], [5.764, 8.893, 23.07], [5.523, 0.186, 19.688], [7.908, 8.858, 17.714], [0.509, 5.389, 23.073], [1.876, 6.226, 14.71], [4.068, 0.246, 17.954], [8.378, 1.476, 11.566], [2.05, 2.554, 12.453], [1.944, 3.136, 14.484], [7.094, 6.254, 15.881], [0.077, 4.889, 14.737], [9.263, 9.836, 13.039], [6.57, 2.604, 15.773], [0.814, 8.775, 11.954], [1.349, 10.394, 13.979], [1.346, 1.558, 15.934], [9.415, 6.846, 16.145], [8.169, 2.987, 13.403], [-0.031, 9.206, 18.347], [5.136, 9.0, 17.829], [5.356, 1.821, 17.757], [2.675, 8.56, 15.091], [8.185, 4.087, 16.114], [4.535, 6.844, 15.882], [2.732, 2.186, 17.824], [3.665, 4.996, 14.718]]}, "notes_on_the_results": {"known_limit": "Where our DFT code holds a lanthanide's 4f shell in the core, it uses pslibrary's PAW files with an added f projector. That projector was set by agreement with VASP, so a repeat in VASP isn't wholly independent. "}, "run_times": ["melt and quench of 2 cells with the learned potential PET-MAD, 64 runs (164 atoms): 2,774 to 5,912 s each on 4 vCPUs (AMD EPYC, Intel Xeon).", "r²SCAN relaxation in our DFT code, 128 runs (164 atoms): 111 to 2,070 s each on 16 vCPUs (AMD EPYC, Intel Xeon).", "HSE06 single point in our DFT code, 4 runs (164 atoms): 469 to 1,177 s each on 16 vCPUs (AMD EPYC, Intel Xeon)."]}